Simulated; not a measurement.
{"formula": "Ce2MgSi2", "space_group": "P4/mbm", "property": "orbital make-up of the electronic states", "method": {"name": "r²SCAN, with Löwdin's projections of the states", "program": "our DFT code", "known_error": "In our tests on 61 crystals, our DFT code and VASP agreed within 0.05 eV on a centre and 1 point on a share nine times in ten, but another choice of orbitals often changes a share by 10 to 60% of itself, and typically moves a centre by 0.1 eV, or by 0.3 for an early metal's d and 0.7 for a metal's p."}, "notes": ["Our DFT code projects the states on free atoms' orbitals, made orthogonal by Löwdin's method, and our own script averages over energy, so counts and shares are approximate.", "A shell's centre is the mean energy of the middle 80% of its filled states, over all its element's atoms, and its marks are the means around their 10% and 90% points. Its count includes its share of the bonds, so a formally empty shell has one too.", "Energies are from the Fermi level, and states are counted down to −12 eV, or −17 for Ce 5d and Si 3p. A shell may have gaps between its marks, so its centre is a mean and needn't be a level. Weight in a distant band can pull a mark far out, and the centre too.", "Densities of states are of both spins, and are converged to about 5%, except beside narrow peaks and in dips. Those at the Fermi level are averaged over about 0.1 eV, so beside a steep edge they take in its tail.", "The rest of the states lies in shells that aren't named, such as most elements' outer s, or in no orbital, as between the atoms. Most metals' empty p shells aren't projected on, so their neighbours' counts and shares take in part of that weight.", "The d shell of Ce is wide enough to take in part of the neighbours' states, so its weight in the filled states and at the Fermi level can be too high.", "These states are calculated without spin–orbit coupling, which would split Ce 4f.", "The remaining notes are on the crystal's structure and ground state.", "r²SCAN leaves the 4f electron of trivalent Ce at the Fermi level, which can make an insulator a metal. A partly filled 4f shell has several states in r²SCAN, and a calculation can end in one that is up to 0.1 eV per atom above the lowest.", "r²SCAN can give a metal moments that are too large, or that the real one lacks, and can choose the wrong order."], "caution": "The crystal's structure or ground state is in some doubt; see the notes after the results.", "values": {"filled_shells": {"Ce 5d": {"electrons_per_atom": 2.4, "centre_eV": -1.94, "lower_mark_eV": -6.1, "upper_mark_eV": -0.4}, "Ce 4f": {"electrons_per_atom": 1.1, "centre_eV": -0.33, "lower_mark_eV": -1.5, "upper_mark_eV": -0.1}, "Si 3p": {"electrons_per_atom": 3.0, "centre_eV": -2.25, "lower_mark_eV": -4.7, "upper_mark_eV": -0.9}}, "states_at_the_fermi_level_per_eV_per_atom": 0.64, "mean_states_per_eV_per_atom_in_ranges_from_the_fermi_level": {"−1.5 to 0 eV": 0.89, "−0.3 to 0 eV": 1.32, "0 to 0.3 eV": 0.51, "0 to 1.5 eV": 2.43}, "shares_at_the_fermi_level_percent": {"Ce 4f": 57, "Ce 5d": 30, "Si 3p": 6, "the rest": 7}, "states_at_the_fermi_level_per_eV_per_atom_of_its_element": {"Ce 5d": 0.49, "Ce 4f": 0.91, "Si 3p": 0.094}}, "structure": {"cell": {"a": 7.412, "c": 4.371}, "sites": [["Ce", "4g", 0.18, 0.68, 0], ["Mg", "2b", 0, 0, 0.5], ["Si", "4h", 0.3858, 0.8858, 0.5]], "relaxed_in": "r²SCAN", "starting_structure": "a calculated one from the Materials Project"}, "ground_state": {"method": "r²SCAN", "program": "our DFT code", "energy_above_hull_meV_per_atom": 0, "magnetic_order": "ferrimagnetic", "kind_of_order_is_decided_in_this_method": false}, "notes_on_the_results": {"notes": ["Within 1.5 eV of the Fermi level the density of states, per eV and atom and averaged over about 0.1 eV, is highest (6.91) at the upper end of that range. Within 1.5 eV of the Fermi level it is lowest (0.44) at +0.30 eV.", "The remaining notes are on the crystal's structure and ground state.", "The magnetic order is undecided, since the lowest states are too close to rank with confidence."]}, "run_times": {"this_property": ["Our DFT code, r²SCAN single point with density of states (40 atoms, 75 k-points, 324-point k-mesh for the density of states, spin-polarised): 34 min on 16 vCPUs (AMD EPYC)."]}}